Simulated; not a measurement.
{"formula": "V7Ir", "space_group": "I4/mmm", "property": "orbital make-up of the electronic states", "method": {"name": "r²SCAN, with Löwdin's projections of the states", "program": "our DFT code", "known_error": "In our tests on 61 crystals, our DFT code and VASP agreed within 0.05 eV on a centre and 1 point on a share nine times in ten, but another choice of orbitals often changes a share by 10 to 60% of itself, and typically moves a centre by 0.1 eV, or by 0.3 for an early metal's d and 0.7 for a metal's p."}, "notes": ["Our DFT code projects the states on free atoms' orbitals, made orthogonal by Löwdin's method, and our own script averages over energy, so counts and shares are approximate.", "A shell's centre is the mean energy of the middle 80% of its filled states, over all its element's atoms, and its marks are the means around their 10% and 90% points. Its count includes its share of the bonds, so a formally empty shell has one too.", "Energies are from the Fermi level, and states are counted down to −12 eV, or −17 for V 3d. A shell may have gaps between its marks, so its centre is a mean and needn't be a level. Weight in a distant band can pull a mark far out, and the centre too.", "Densities of states are of both spins, and are converged to about 5%, except beside narrow peaks and in dips. Those at the Fermi level are averaged over about 0.1 eV, so beside a steep edge they take in its tail.", "The rest of the states lies in shells that aren't named, such as most elements' outer s, or in no orbital, as between the atoms. Most metals' empty p shells aren't projected on, so their neighbours' counts and shares take in part of that weight.", "These states are calculated without spin–orbit coupling, which would split Ir 5d."], "structure": {"cell": {"a": 4.209, "c": 11.919}, "sites": [["V", "2a", 0, 0, 0], ["V", "4e", 0, 0, 0.2461], ["V", "8g", 0, 0.5, 0.1265], ["Ir", "2b", 0, 0, 0.5]], "relaxed_in": "r²SCAN", "starting_structure": "a calculated one from the Alexandria database"}, "values": {"filled_shells": {"V 3d": {"electrons_per_atom": 4.0, "centre_eV": -1.47, "lower_mark_eV": -3.7, "upper_mark_eV": -0.3}, "Ir 5d": {"electrons_per_atom": 7.8, "centre_eV": -4.02, "lower_mark_eV": -4.7, "upper_mark_eV": -2.0}}, "states_at_the_fermi_level_per_eV_per_atom": 0.89, "mean_states_per_eV_per_atom_in_ranges_from_the_fermi_level": {"−1.5 to 0 eV": 1.53, "−0.3 to 0 eV": 1.15, "0 to 0.3 eV": 0.65, "0 to 1.5 eV": 0.84}, "shares_at_the_fermi_level_percent": {"V 3d": 84, "Ir 5d": 2, "the rest": 14}, "states_at_the_fermi_level_per_eV_per_atom_of_its_element": {"V 3d": 0.85, "Ir 5d": 0.16}}, "ground_state": {"method": "r²SCAN", "program": "our DFT code", "energy_above_hull_meV_per_atom": 0, "magnetic_order": "none"}, "notes_on_the_results": {"notes": ["Within 1.5 eV of the Fermi level the density of states, per eV and atom and averaged over about 0.1 eV, is highest (1.95) at −0.55 eV. It stays above half of that from −1.58 to −0.03 eV. Within 1.5 eV of the Fermi level it is lowest (0.53) at +0.30 eV."]}, "run_times": {"this_property": ["Our DFT code, r²SCAN single point with density of states (8 atoms, 9×9×9 k-mesh, 17×17×17 k-mesh for the density of states): 14 s on 16 vCPUs (AMD EPYC)."]}}